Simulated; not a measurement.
{"formula": "RbAgInBr6", "space_group": "C2", "property": "relaxed structure and formation energy", "method": {"name": "r²SCAN+rVV10", "program": "dft"}, "notes": ["A learned potential took the relaxation's first steps, and DFT finished it. No distortion of lower symmetry was looked for, except any that an order of spins or orbitals brings, so the crystal may be unstable against one.", "The hull is built from a list of measured and predicted phases of these elements, in the same method. Most of those were relaxed by a learned potential and then loosely by DFT, which in a few left the potential's cell as it was.", "In our tests the cohesive energies of 22 transition metals missed by 0.4 eV per atom on average, and a compound carries its elements' errors in proportion.", "A label such as Br1 counts that element's sites, in the structure's order.", "The formation energy is relative to bcc Rb, fcc Ag, fcc In and solid Br₂.", "Our list of phases has no other structure of this formula, so none was compared.", "Its gap is called direct or indirect in the zone of the magnetic cell, which is twice as large as the crystal's primitive cell and folds its bands.", "Without a U, the gap in r²SCAN+rVV10 of a compound with moments on an open d shell can be several times too narrow.", "r²SCAN+rVV10 can choose the wrong magnetic order, or give one to a crystal that really has none."], "values": {"formation_energy_eV_per_atom": -0.965, "energy_above_hull_meV_per_atom": 62, "cohesive_energy_eV_per_atom": 2.69, "band_gap_eV": 0.44, "gap_is_direct": false, "least_direct_gap_eV": 0.52, "density_g_per_cm3": 4.19, "volume_Å3_per_atom": 34.67, "magnetic_order": "antiferromagnetic", "kind_of_order_is_decided_in_this_method": true, "net_moment_μB_per_formula_unit": 0.0, "dimensions_of_bonding": 3, "is_polar": true, "nearest_neighbours_Å": {"Ag–Br": 2.6, "In–Br": 2.6, "Rb–Br": 3.34}, "neighbours": {"Rb": "6 Br (2 at 3.34, 2 at 3.35 and 2 at 3.39 Å) [RbBr₆ octahedron, angles 78 to 114°]", "Ag": "6 Br (2 at 2.60, 2 at 2.62 and 2 at 3.08 Å) [AgBr₆ octahedron, uneven bonds, angles 80 to 99°]", "In": "6 Br (2 at 2.60, 2 at 2.73 and 2 at 2.74 Å) [InBr₆ octahedron, angles 80 to 106°]", "Br1": "1 Ag at 2.60 Å, 1 In at 2.73 Å (Ag–Br–In 97°) and 1 Rb at 3.34 Å", "Br2": "1 In at 2.60 Å, 1 Ag at 3.08 Å and 1 Rb at 3.39 Å", "Br3": "1 Ag at 2.62 Å, 1 In at 2.74 Å (Ag–Br–In 100°) and 1 Rb at 3.35 Å"}, "lowest_mixture_of_other_formulas": [{"formula": "RbAgBr3", "space_group": "P4mm", "share_of_atoms": 0.556, "formation_energy_eV_per_atom": -1.043, "structure_is_from": "the Materials Project"}, {"formula": "InBr3", "space_group": "C2/m", "share_of_atoms": 0.444, "formation_energy_eV_per_atom": -1.007, "structure_is_from": "the Materials Project"}], "energy_above_that_mixture_meV_per_atom": 62}, "structure": {"cell": {"a": 7.386, "b": 11.574, "c": 7.33, "beta": 95.08}, "sites": [["Rb", "2a", 0, 0, 0], ["Ag", "2b", 0, 0.3129, 0.5], ["In", "2b", 0, 0.6592, 0.5], ["Br", "4c", 0.119, 0.4786, 0.7194], ["Br", "4c", 0.1766, 0.7947, 0.737], ["Br", "4c", 0.1965, 0.1586, 0.6896]], "relaxed_in": "r²SCAN+rVV10", "before_relaxation": {"source": "a calculated one from the Alexandria database", "space_group": "C2", "cell": {"a": 7.576, "b": 11.853, "c": 7.617, "beta": 94.95}, "sites": [["Rb", "2a", 0, 0, 0], ["Ag", "2b", 0, 0.3173, 0.5], ["In", "2b", 0, 0.6624, 0.5], ["Br", "4c", 0.1131, 0.4832, 0.7142], ["Br", "4c", 0.1719, 0.7953, 0.7321], ["Br", "4c", 0.1957, 0.1647, 0.6834]]}}, "notes_on_the_results": {"notes": ["Through its 6 Br, Ag shares edges with 3 In. Through its 6 Br, In shares edges with 3 Ag. That count leaves out Rb."], "on_the_method": {"known_error": "On compounds with a large volume per atom in our tests, it missed measured formation enthalpies by 0.06 eV per atom and volumes by 1.7% on average. Its competing phases and elements may have used any of our builds. Put on one zero, their energies agreed within 0.13 meV per atom in nine of ten, but about one magnetic run in fifty ended in another state."}}, "run_times": {"relaxation_and_ground_state": ["The learned potential PET-MAD, first guess at the structure, which DFT may not use (9 atoms): 13 s on 4 vCPUs (AMD EPYC).", "r²SCAN+rVV10 single point, 4 runs (9 atoms): from 19 s (60 k-points, light settings) to 34 s (64 k-points, spin-polarised, light settings) on 4 vCPUs (Intel Xeon), summing to 1.9 min.", "r²SCAN+rVV10 single point, 7 runs (spin-polarised): from 11 s (18 atoms, 32 k-points, light settings) to 47 s (18 atoms, 64 k-points) on 16 vCPUs (Intel Xeon), summing to 2.3 min.", "r²SCAN+rVV10 relaxation (9 atoms, 60 k-points, spin-polarised, 8 steps): 19 s on 16 vCPUs (AMD EPYC).", "r²SCAN+rVV10 single point with band energies, 2 runs (18 atoms, 64 k-points, spin-polarised): 59 s (bands at 66 k-points) and 71 s (bands at 128 k-points) on 16 vCPUs (Intel Xeon).", "Together these used 85 vCPU-minutes."]}}